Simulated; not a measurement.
{"formula": "GdInO3", "space_group": "P6_3cm", "property": "a calculation that gave no result", "of": {"calculation": "magnetocrystalline anisotropy", "settings": {"functional": "r2SCAN", "self-consistent": true}}, "method": {"name": "magnetocrystalline anisotropy, for the crystal as relaxed in r²SCAN", "program": "dft"}, "notes": ["The remaining notes are on the crystal's structure and ground state.", "The gap of an oxide of Zn, Cd, In or tetravalent Sn in r²SCAN is often half the real one.", "r²SCAN can choose the wrong magnetic order, or give one to a crystal that really has none."], "caution": "The crystal's structure or ground state is in some doubt; see the notes after the results.", "structure": {"cell": {"a": 6.358, "c": 12.344}, "sites": [["Gd", "2a", 0, 0, 0], ["Gd", "4b", "1/3", "2/3", 0.0364], ["In", "6c", 0.3336, 0, 0.2709], ["O", "2a", 0, 0, 0.3], ["O", "4b", "1/3", "2/3", 0.2453], ["O", "6c", 0.3065, 0, 0.1011], ["O", "6c", 0.3609, 0, 0.4392]], "relaxed_in": "r²SCAN", "starting_structure": "a measured one from the Crystallography Open Database"}, "ground_state": {"method": "r²SCAN", "program": "dft", "energy_above_hull_meV_per_atom": 0, "magnetic_order": "ferrimagnetic", "kind_of_order_is_decided_in_this_method": false}, "notes_on_the_results": {"notes": ["The anisotropy is not settled, since the spins' response to spin–orbit coupling comes out unstable. An unstable response may be the method's fault, or the calculated collinear order may be no minimum.", "The remaining notes are on the crystal's structure and ground state.", "Learned potentials relaxed some other structures of this formula and put them higher, and DFT didn't calculate them, so one may still be lower.", "The magnetic order is undecided, since the lowest states are too close to rank with confidence.", "The gap depends on the order: in r²SCAN and on the same k-points, another state, with opposed spins and no net moment, has a gap that is 0.11 eV wider."]}, "run_times": {"this_calculation": ["r²SCAN single point with force-theorem magnetic anisotropy, stopped by an error, 3 runs (30 atoms, 32 k-points, spin-polarised): 81 s to 2.0 min each on 16 vCPUs, summing to 5.0 min."]}}